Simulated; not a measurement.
{"formula": "Cs2MgZn3F12", "space_group": "R-3m", "property": "Bader charges", "method": {"name": "r²SCAN, with Bader's analysis of the density", "program": "our DFT code", "known_error": "In our tests on over 100 crystals, our DFT code's and VASP's mean charges of an element differed by 0.01 e in the median, and by about 0.3 e at most, in perchlorates, where our DFT code's match a calculation with all the electrons."}, "notes": ["Sites are numbered by element in the order of the structure's list, and are given only where an element's atoms differ by 0.05 e or more.", "A Bader charge is not an oxidation state: in a salt it's usually smaller, and in an alloy it also counts how the atoms share the space.", "Our own script averages the atoms' charges, and gives any maximum of the density on a bond between two like atoms of a non-metal or metalloid to those atoms.", "Electrons between the atoms, as in an electride, count as an atom's unless the density has a maximum there.", "The remaining notes are on the crystal's structure and ground state.", "Without a U, r²SCAN can turn an insulating oxide or halide with moments into a metal.", "r²SCAN can give a metal moments that are too large, or that the real one lacks, and can choose the wrong order."], "structure": {"cell": {"a": 7.335, "c": 17.552}, "sites": [["Cs", "6c", 0, 0, 0.3745], ["Mg", "3a", 0, 0, 0], ["Zn", "9d", 0.5, 0, 0.5], ["F", "18h", 0.1289, 0.8711, 0.1883], ["F", "18h", 0.1309, 0.8691, 0.9393]], "relaxed_in": "r²SCAN", "starting_structure": "a calculated one from the Alexandria database"}, "values": {"mean_charges_e": {"Cs": 0.95, "Mg": 1.79, "Zn": 1.69, "F": -0.73}, "charges_of_unlike_sites_e": {"F1": -0.7, "F2": -0.76}, "mean_basin_volumes_Å3": {"Cs": 36.9, "Mg": 4.4, "Zn": 7.5, "F": 14.3}}, "ground_state": {"method": "r²SCAN", "program": "our DFT code", "energy_above_hull_meV_per_atom": 5, "magnetic_order": "ferromagnetic"}, "notes_on_the_results": {"notes": ["The remaining notes are on the crystal's structure and ground state.", "The ground state's Fermi level lies about 0.5 eV below a gap of about 6.0 eV, with 2 holes between them for every 18 atoms."]}, "run_times": {"this_property": ["Our DFT code, r²SCAN single point with Bader charges (18 atoms, 400 k-points, spin-polarised): 55 s on 16 vCPUs (Intel Xeon)."]}}